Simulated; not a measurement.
{"material": "Ga0.75Sc0.25N with Gd on 12.5% of the cation sites, stress-free", "wanted": "its permittivity, stiffness and piezoelectric constants", "series": ["Wurtzites with 6 Gd on cation sites, in a cell of 48 formula units, stress-free: the host changes", "Ga0.75Sc0.25N with 6 X on cation sites, in a cell of 48 formula units, stress-free: the element X changes", "Ga0.75Sc0.25N with n Gd on cation sites, in a cell of 48 formula units, stress-free: the number n changes"], "method": "Plane-wave PAW DFT in our DFT code, at 0 K, in a neutral periodic cell of 48 formula units, Ga30Sc12Gd6N48, with a smooth cutoff centred at 570 eV (510 in HSE06). Structures were searched with the learned potential PET-MAD, and relaxed on the forces of r²SCAN+rVV10. The cations are in one fixed quasi-random arrangement. The cell's a and c are relaxed, and it keeps its hexagonal shape. The 4f shell of Gd is held in the core. Values in r²SCAN, PBEsol, LDA and HSE06 are each relaxed again in that functional, on its own lattice. Gaps are between the last filled and the first empty level on four k-points that include Γ, after a search for lower electronic states. Optical permittivities and Born charges are by perturbation theory, on k-points that our DFT code refines. The ions' harmonic response, the stiffness and the Berry phases are by finite differences on a shifted 2×2×2 k-mesh, and in HSE06 on those four points.", "definitions": "Permittivities are relative and at fixed strain, stiffnesses are at fixed field, and piezoelectric constants are the proper ones. All are those of one domain, with no part from moving walls, hopping defects or a change of phase. Axis 3 is c, from a cation to the anion that it bonds along c, and the tensors are averaged about it. d33f = e33/C33 and e31f = e31 − e33·C13/C33 are a clamped film's, kt² = e33²/(e33² + ε₀·ε33·C33), and the sound speed is the longitudinal one at open circuit. The effective polar frequency is that at which one vibration with all the Born charges' strength would give the ions' part of the permittivity. The shifts are means along axis 3, for a field or a strain along it, and linearity is tested only there. Coordinations are Hoppe's effective ones.", "known_errors": ["Mean errors of r²SCAN+rVV10 against measurements at room temperature, with marks that were set beforehand: undoped wurtzites' stiffness, 5% on 15 values (mark 10%); undoped wurtzites' piezoelectric constants, 17% on 6 values (mark 20%); undoped wurtzites' static permittivity, 8% on 5 values (mark 15%); d33 in wurtzite alloys other than AlScN, 57% on 4 values (mark 30%), which misses; their gain in d33, 37% on 6 changes with doping (mark 50%); wurtzites' optical permittivity, 12% on 11 values (mark 10%) and 37% on 5 changes with doping (mark 50%), which misses.", "For GaN alone, the sizes were off by these amounts: static permittivity +0 to +1% (2 values); stiffness −2 to +5% (5 values); optical permittivity +1% (1 value).", "Most alloys' measured values are films' or resonators', and laboratories differ by up to about half, so that error may not all be the method's. Strained films, GaN's piezoelectric constants and hosts other than AlN, GaN and ZnO weren't checked against measurements.", "Against denser k-meshes, in three alloys, the semilocal permittivities, stiffnesses and e33 moved by 0.2% at most, and the shears' e by under 2%.", "In 8 polar cells VASP, along our DFT code's patterns of shifts, differed on average by 12.6% in the ions' part of ε33, 1.2% in e33 and 0.3% in C33.", "In 12 nitride alloys, the standard deviation between two or three quasi-random arrangements was 0 to 8% in e33, 1 to 12% in d33f and 0 to 5% in ε33."], "phases": {"wurtzite": {"static_permittivity_33": {"r²SCAN+rVV10": 15.09, "r²SCAN": 15.1, "PBEsol": 16.0, "LDA": 15.66, "HSE06": 14.53}, "static_permittivity_11": {"r²SCAN+rVV10": 11.31, "r²SCAN": 11.37, "PBEsol": 11.9, "LDA": 11.61, "HSE06": 10.89}, "optical_permittivity_33": {"r²SCAN+rVV10": 6.15, "r²SCAN": 6.12, "PBEsol": 6.73, "LDA": 6.63, "HSE06": 5.7}, "optical_permittivity_11": {"r²SCAN+rVV10": 5.98, "r²SCAN": 5.95, "PBEsol": 6.49, "LDA": 6.43, "HSE06": 5.54}, "e33_C_per_m2": {"r²SCAN+rVV10": 2.11, "r²SCAN": 2.0, "PBEsol": 2.14, "LDA": 2.27, "HSE06": 2.01}, "e31_C_per_m2": {"r²SCAN+rVV10": -0.62, "r²SCAN": -0.58, "PBEsol": -0.61, "LDA": -0.66, "HSE06": -0.58}, "e15_C_per_m2": {"r²SCAN+rVV10": -0.27, "r²SCAN": -0.24, "PBEsol": -0.25, "LDA": -0.28, "HSE06": -0.24}, "d33_pm_per_V": {"r²SCAN+rVV10": 19.0, "r²SCAN": 17.6, "PBEsol": 21.0, "LDA": 21.9, "HSE06": 17.4}, "d31_pm_per_V": {"r²SCAN+rVV10": -7.4, "r²SCAN": -6.9, "PBEsol": -8.1, "LDA": -8.4, "HSE06": -6.7}, "d15_pm_per_V": {"r²SCAN+rVV10": -3.7, "r²SCAN": -3.3, "PBEsol": -3.7, "LDA": -3.9, "HSE06": -3.1}, "d33f_pm_per_V": {"r²SCAN+rVV10": 10.31, "r²SCAN": 9.73, "PBEsol": 11.16, "LDA": 11.34, "HSE06": 9.69}, "e31f_C_per_m2": {"r²SCAN+rVV10": -1.86, "r²SCAN": -1.72, "PBEsol": -1.91, "LDA": -2.07, "HSE06": -1.73}, "thickness_coupling_kt2_percent": {"r²SCAN+rVV10": 14.0, "r²SCAN": 12.7, "PBEsol": 14.4, "LDA": 15.7, "HSE06": 13.1}, "C33_GPa": {"r²SCAN+rVV10": 205, "r²SCAN": 205, "PBEsol": 191, "LDA": 201, "HSE06": 207}, "C11_GPa": {"r²SCAN+rVV10": 252, "r²SCAN": 250, "PBEsol": 242, "LDA": 255, "HSE06": 257}, "C12_GPa": {"r²SCAN+rVV10": 140, "r²SCAN": 135, "PBEsol": 134, "LDA": 145, "HSE06": 136}, "C13_GPa": {"r²SCAN+rVV10": 120, "r²SCAN": 117, "PBEsol": 116, "LDA": 125, "HSE06": 118}, "C44_GPa": {"r²SCAN+rVV10": 73, "r²SCAN": 73, "PBEsol": 69, "LDA": 72, "HSE06": 76}, "sound_speed_along_c_km_per_s": {"r²SCAN+rVV10": 6.44, "r²SCAN": 6.42, "PBEsol": 6.23, "LDA": 6.34, "HSE06": 6.46}, "gap_eV": {"r²SCAN+rVV10": 2.59, "r²SCAN": 2.6, "PBEsol": 2.16, "LDA": 2.31, "HSE06": 3.37}, "lattice_constants_A": {"r²SCAN+rVV10": [3.366, 5.207], "r²SCAN": [3.372, 5.229], "PBEsol": [3.365, 5.204], "LDA": [3.337, 5.148], "HSE06": [3.371, 5.225]}, "what_explains_them_in_r²SCAN+rVV10": {"c_over_a": 1.547, "mean_u": 0.392, "least_and_most_buckling_of_a_column_A": [0.37, 0.67], "volume_per_cation_site_A3": 25.55, "density_g_per_cm3": 5.751, "by_element": {"Ga": {"coordination": 3.9, "bond_A": 1.966, "bader_charge_e": 1.63, "born_charge_11_33_e": [2.73, 2.82], "shift_against_N_pm_per_MV_per_cm": 0.32, "shift_against_N_pm_per_percent_of_strain": 0.82}, "Gd": {"coordination": 4.1, "bond_A": 2.253, "bader_charge_e": 1.89, "born_charge_11_33_e": [3.15, 3.55], "shift_against_N_pm_per_MV_per_cm": 0.57, "shift_against_N_pm_per_percent_of_strain": 2.61}, "Sc": {"coordination": 4.0, "bond_A": 2.091, "bader_charge_e": 1.89, "born_charge_11_33_e": [3.06, 3.38], "shift_against_N_pm_per_MV_per_cm": 0.52, "shift_against_N_pm_per_percent_of_strain": 2.56}, "N": {"coordination": 3.7, "bond_A": 2.009, "bader_charge_e": -1.73, "born_charge_11_33_e": [-2.87, -3.05]}}, "largest_shear_stress_that_the_held_shape_leaves_GPa": 0.5, "effective_polar_frequency_11_33_per_cm": [509, 419], "ions'_part_of_the_permittivity_33": {"linear": 8.94, "between fields of ±1 MV/cm": 8.94}, "with_the_ions_clamped": {"e33_C_per_m2": -0.83, "C33_GPa": 340}, "ions'_part_of_e33_C_per_m2": {"linear": 2.95, "between strains of ±0.5%": 2.94}}}}, "changes": {"from": "GaN with Sc on 25% of the cation sites, stress-free", "the wurtzite phase's static permittivity along c": {"r²SCAN+rVV10": 2.59, "r²SCAN": 2.53, "PBEsol": 2.79, "LDA": 2.84, "HSE06": 2.4, "methods_agree_on_the_sign": "yes"}, "the wurtzite phase's e33, in C/m²": {"r²SCAN+rVV10": 0.59, "r²SCAN": 0.57, "PBEsol": 0.66, "LDA": 0.69, "HSE06": 0.56, "methods_agree_on_the_sign": "yes"}, "the wurtzite phase's d33 with its plane clamped, in pm/V": {"r²SCAN+rVV10": 4.67, "r²SCAN": 4.43, "PBEsol": 5.38, "LDA": 5.47, "HSE06": 4.36, "methods_agree_on_the_sign": "yes"}, "the wurtzite phase's thickness coupling kt², in %": {"r²SCAN+rVV10": 6.8, "r²SCAN": 6.3, "PBEsol": 7.6, "LDA": 8.2, "HSE06": 6.4, "methods_agree_on_the_sign": "yes"}, "the wurtzite phase's C33, in GPa": {"r²SCAN+rVV10": -64, "r²SCAN": -65, "PBEsol": -65, "LDA": -68, "HSE06": -66, "methods_agree_on_the_sign": "yes"}}, "r²SCAN+rVV10_structure_of_the_wurtzite_phase": {"cell_A": [[10.098, 0.0, 0.0], [0.0, 11.661, 0.0], [0.0, 0.0, 10.414]], "fractional_positions": {"Ga": "0.0024 0.0019 0.0027; 0.1652 0.2460 0.0142; 0.9928 0.1583 0.2486; 0.1683 0.4128 0.2486; 0.9910 0.0009 0.5021; 0.9992 0.1538 0.7566; 0.0004 0.4874 0.0110; 0.1604 0.9225 0.2563; 0.0060 0.5117 0.5023; 0.1597 0.7571 0.5127; 0.9931 0.6736 0.7627; 0.1621 0.9203 0.7488; 0.3433 0.1657 0.2584; 0.5046 0.4076 0.2615; 0.5116 0.2425 0.5055; 0.3349 0.4986 0.0169; 0.4967 0.7589 0.9993; 0.5082 0.9220 0.2548; 0.5015 0.7536 0.5031; 0.5017 0.9167 0.7488; 0.8405 0.2425 0.0030; 0.6653 0.1636 0.2531; 0.6698 0.0041 0.5046; 0.8289 0.2337 0.5021; 0.6732 0.1574 0.7517; 0.8305 0.7613 0.0044; 0.8291 0.9303 0.2513; 0.6614 0.4997 0.5056; 0.6684 0.6822 0.7602; 0.8380 0.9190 0.7573", "Gd": "0.1625 0.2473 0.4822; 0.1733 0.4181 0.7607; 0.0032 0.6697 0.2327; 0.8388 0.4086 0.7248; 0.6676 0.4999 0.9845; 0.8211 0.7533 0.5011", "Sc": "0.1660 0.7538 0.9790; 0.3260 0.9980 0.0112; 0.4964 0.2493 0.9961; 0.3385 0.9873 0.4843; 0.3324 0.1545 0.7456; 0.4974 0.4161 0.7316; 0.3337 0.6821 0.2445; 0.3388 0.5124 0.4774; 0.3424 0.6734 0.7415; 0.6687 0.9995 0.9931; 0.8307 0.4032 0.2614; 0.6546 0.6677 0.2402", "N": "0.0001 0.0000 0.1905; 0.1687 0.2425 0.2097; 0.9780 0.1549 0.4324; 0.1604 0.4347 0.4379; 0.9985 0.9954 0.6913; 0.1562 0.2337 0.6976; 0.0035 0.1639 0.9481; 0.1710 0.4145 0.9781; 0.0016 0.4789 0.1965; 0.1786 0.7740 0.1754; 0.0117 0.6693 0.4483; 0.1470 0.9156 0.4440; 0.0078 0.5246 0.6882; 0.1564 0.7563 0.7092; 0.9860 0.6575 0.9599; 0.1573 0.9263 0.9352; 0.3342 0.0017 0.2180; 0.5022 0.2481 0.1996; 0.3579 0.1604 0.4469; 0.5107 0.4046 0.4536; 0.3331 0.9835 0.6873; 0.5129 0.2377 0.6948; 0.3224 0.1658 0.9488; 0.4746 0.4145 0.9315; 0.3395 0.4952 0.2119; 0.4971 0.7683 0.1855; 0.3287 0.6941 0.4502; 0.5226 0.9107 0.4416; 0.3414 0.5109 0.6727; 0.5158 0.7602 0.6899; 0.3434 0.6595 0.9485; 0.4926 0.9159 0.9365; 0.6632 0.0060 0.1932; 0.8310 0.2343 0.1913; 0.6667 0.1639 0.4420; 0.8335 0.4143 0.4698; 0.6688 0.9951 0.6976; 0.8370 0.2169 0.6857; 0.6767 0.1713 0.9388; 0.8553 0.3999 0.9448; 0.6609 0.4902 0.2009; 0.8175 0.7701 0.1964; 0.6384 0.6516 0.4371; 0.8293 0.9358 0.4375; 0.6592 0.5213 0.7038; 0.8346 0.7566 0.7164; 0.6652 0.6917 0.9493; 0.8465 0.9190 0.9445"}}, "run_times": ["one phase's search with PET-MAD, and its r²SCAN+rVV10 relaxations in our DFT code, 2 runs (96 atoms): 131 to 219 s each on 8 vCPUs (AMD EPYC).", "r²SCAN+rVV10 relaxations and responses to fields and strains, for 1 phase, in our DFT code (96 atoms): 127 s on one H200.", "the phases relaxed again in r²SCAN, in our DFT code, with steps from PET-MAD (96 atoms): 74 s on 8 vCPUs (AMD EPYC).", "r²SCAN relaxations and responses to fields and strains, for 1 phase, in our DFT code (96 atoms): 89 s on one H200.", "the phases relaxed again in PBEsol, in our DFT code, with steps from PET-MAD (96 atoms): 44 s on 8 vCPUs (AMD EPYC).", "PBEsol relaxations and responses to fields and strains, for 1 phase, in our DFT code (96 atoms): 88 s on one H200.", "the phases relaxed again in LDA, in our DFT code, with steps from PET-MAD (96 atoms): 73 s on 8 vCPUs (AMD EPYC).", "LDA relaxations and responses to fields and strains, for 1 phase, in our DFT code (96 atoms): 64 s on one H200.", "HSE06 relaxations and responses to fields and strains, for 1 phase, in our DFT code (96 atoms): 239 s on one H200."]}